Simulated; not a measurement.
{"material": "amorphous SiO₂/largely crystalline HfO₂ with an oxide layer of 75% Ta and 25% Be", "family": "dipole layers between amorphous silica and largely crystalline hafnia", "design": {"dopant": "Ta", "codopant": "Be", "share": 25}, "added_cations_1e14_per_cm2": {"Be": 1.81, "Ta": 5.44}, "method": "Learned potentials made this structure. NEP89 quenched the two films, and PET-MAD relaxed them, and then, with every mass set to 25 u, melted the middle of the stack at 5000 K, held it at 3200 K for 4.5 ps, cooled it to 1400 K in 9 ps and then to 100 K, and relaxed it. r²SCAN at 500 eV (PAW, Γ point, dipole correction) then relaxed it for up to 12 steps, towards 0.12 eV/Å. Atoms tagged 0 stayed where the potentials put them, and those tagged 2 moved as one body. The undoped stacks' and crystalline oxides' values were calculated beforehand in the DFT code, with the same PAW files. A threshold shift is the vacuum step of a blank, which is the same stack with a layer of HfO₂, less this stack's.", "check_against_measurements": "This method missed its check: for six elements, differences between mean shifts were 0.32 V off, where 0.25 was allowed and predicting no change gives 0.44. That supports a large change's direction, and not its size. The other quantities are unchecked. No measured shift was compared for Be.", "limits": "There is no silicon channel, gate metal or fixed charge, and the layer was put at the interface by hand. The potentials have no explicit long-range electrostatics. PET-MAD's energies favour large dipoles more than r²SCAN's do, so it probably exaggerates differences between layers. The slab's free faces can set its gap. The melt's height is fixed by an assumed volume for each oxide, which the added thickness mostly repeats.", "note": "This is one small glass. Its step scatters from glass to glass by 0.6 to 1.2 V, depending on the layer, so only the mean of many is a prediction. A state's shares are as the DFT code divides it among the atoms, and another division would give other shares.", "zero_of_the_shifts": "The blank only adds HfO₂ to HfO₂, which should shift nothing, yet its vacuum step lies 0.26 ± 0.05 V from that of the stack with no layer, for an unknown cause. So the zero of these shifts is unsure by about that much, and those from the blank were mostly more negative than the measured ones. This layer's mean shift is negative from the blank and positive from the stack with no layer, so the calculation doesn't show which way it moves a threshold.", "threshold_shift_of_all_cells_V": {"mean": -0.051, "standard_error": 0.069, "cells": 128, "mean_from_the_stack_with_no_layer": 0.214}, "r2SCAN": {"vacuum_step_hafnia_less_silica_eV": -2.378, "slab_gap_eV": 3.579, "highest_filled_state_shares": {"O": 0.94, "Si": 0.03, "Hf": 0.0, "Ta": 0.01, "Be": 0.02}, "lowest_empty_state_shares": {"O": 0.35, "Si": 0.01, "Hf": 0.05, "Ta": 0.59, "Be": 0.0}, "threshold_shift_V": 0.434, "largest_force_left_eV_per_angstrom": 0.07, "dopants": {"Be": {"effective_coordination_number": 2.95, "oxygen_bond_angstrom": 1.54, "share_of_its_oxygens_on_Si": 0.33, "share_of_its_oxygens_on_Hf": 0.33}, "Ta": {"effective_coordination_number": 4.89, "oxygen_bond_angstrom": 1.943, "share_of_its_oxygens_on_Si": 0.23, "share_of_its_oxygens_on_Hf": 0.5}}, "Si_O_Si_bridges": 44, "oxygens_on_one_Si": 8, "O_O_bonds": 0}, "structure_from_the_learned_potentials": {"cell_angstrom": [10.5, 10.5, 29.0], "elements": "O O O O O Si Si O Si Si Si Si O O O O O O Si O O O Si O Si Si O Si Si O O O O O O Si O O O O Si O O O O Si Si Si O O O Si Si Si O O O O O O O Si O O O Si O O Si Si O O Hf Hf O Hf Hf O Hf O O O O O Hf O O O O Hf O O Hf Hf Hf Hf Hf O Hf O O Hf Hf O O O O O O O O Hf O O Hf O Hf O O O O O Hf O O Hf O O O O O Hf O O O O Hf O Hf O O O Hf O Ta O O O Be O O Ta O O O O O O O Ta O Ta O O O O Ta Be Ta", "tags": "1110001010101101001111000100110001011100111010110101001111011100011100002121211222111211111221211111222121112222222222212111111221222111211212221111111111111111111111111", "positions_angstrom": [[7.209, 0.528, 9.594], [1.285, 7.857, 9.595], [1.315, 0.028, 14.586], [3.056, 2.138, 5.153], [9.836, 2.84, 7.446], [6.588, 8.017, 8.403], [10.274, 0.422, 14.883], [6.633, 6.939, 7.198], [2.796, 8.27, 9.221], [5.746, 5.693, 6.71], [3.919, 6.074, 12.688], [9.728, 3.36, 5.891], [9.287, 9.547, 10.391], [9.527, 4.594, 16.463], [7.892, 8.933, 8.248], [2.092, 0.542, 11.218], [4.562, 0.267, 6.32], [6.863, 2.815, 7.386], [6.687, 6.78, 11.353], [1.469, 3.038, 11.787], [6.971, 1.734, 11.829], [6.377, 7.268, 9.82], [1.737, 2.535, 5.987], [1.404, 1.349, 7.063], [3.181, 6.99, 6.566], [0.444, 6.475, 9.708], [0.522, 5.616, 8.395], [4.098, 9.515, 7.187], [9.246, 8.11, 11.193], [2.713, 7.146, 12.472], [2.936, 9.624, 8.339], [5.341, 8.984, 8.076], [10.031, 4.957, 6.017], [9.982, 1.468, 11.74], [1.696, 6.51, 6.165], [0.933, 1.68, 11.074], [3.503, 8.769, 10.597], [1.043, 5.427, 13.239], [3.284, 7.019, 8.201], [5.412, 4.876, 8.072], [3.437, 10.147, 11.483], [0.638, 1.814, 9.495], [3.973, 5.469, 14.235], [1.871, 3.975, 6.755], [3.345, 4.77, 11.891], [6.883, 3.196, 5.791], [1.186, 7.066, 13.062], [1.715, 4.605, 11.941], [3.531, 8.483, 6.064], [1.067, 5.451, 10.754], [0.426, 2.668, 5.031], [2.372, 9.328, 14.348], [5.512, 3.273, 8.186], [0.095, 1.511, 8.018], [9.444, 6.939, 10.067], [5.268, 6.785, 12.19], [10.491, 7.823, 12.23], [8.872, 3.705, 12.916], [6.562, 4.777, 5.662], [4.802, 0.474, 11.073], [7.785, 7.914, 11.884], [8.496, 10.16, 9.078], [9.449, 0.382, 7.921], [4.343, 6.039, 5.986], [8.344, 2.953, 5.183], [6.101, 1.31, 10.515], [5.585, 2.615, 9.673], [7.328, 5.35, 11.588], [0.892, 5.282, 6.857], [4.426, 1.811, 5.944], [4.299, 2.592, 7.367], [5.72, 2.302, 5.096], [7.367, 1.911, 23.539], [0.401, 2.957, 19.894], [2.114, 0.767, 23.958], [0.228, 8.187, 19.824], [3.866, 1.918, 23.539], [5.538, 9.536, 20.253], [9.255, 0.382, 18.27], [2.111, 6.021, 23.966], [0.364, 3.171, 21.96], [9.114, 8.46, 23.908], [9.134, 9.577, 20.323], [9.088, 4.306, 20.082], [3.842, 2.958, 19.783], [5.619, 0.767, 23.962], [3.743, 1.482, 18.23], [6.101, 6.948, 19.914], [2.076, 1.814, 20.137], [7.332, 2.56, 19.878], [9.297, 1.767, 19.89], [0.362, 5.696, 22.152], [3.862, 7.171, 23.536], [2.101, 0.348, 18.722], [9.115, 9.828, 22.43], [5.757, 5.453, 18.641], [7.427, 8.446, 19.657], [2.009, 3.764, 16.028], [9.315, 5.537, 18.421], [3.342, 9.09, 15.631], [9.112, 6.019, 23.969], [0.364, 1.914, 23.539], [5.616, 9.832, 22.433], [3.816, 4.315, 18.156], [5.614, 6.023, 23.966], [2.249, 9.636, 20.359], [7.536, 6.121, 17.585], [2.185, 4.393, 20.283], [7.367, 0.446, 22.141], [5.614, 3.209, 23.913], [9.115, 3.206, 23.922], [2.113, 9.834, 22.43], [2.111, 8.462, 23.902], [0.363, 8.422, 21.949], [7.365, 7.168, 23.538], [0.363, 0.449, 22.144], [9.114, 4.578, 22.447], [7.374, 3.168, 21.96], [5.61, 8.463, 23.908], [3.521, 9.386, 18.216], [3.865, 8.423, 21.95], [0.403, 6.768, 18.235], [2.179, 5.748, 18.617], [2.074, 7.143, 20.071], [5.776, 8.686, 17.763], [5.362, 0.234, 18.454], [5.195, 3.458, 15.905], [7.369, 8.418, 21.952], [3.863, 5.695, 22.153], [5.46, 1.734, 20.02], [3.868, 0.449, 22.146], [5.614, 4.583, 22.444], [2.116, 3.208, 23.914], [5.296, 5.94, 16.611], [0.599, 4.243, 18.329], [10.441, 2.061, 15.041], [0.362, 7.17, 23.536], [8.973, 7.058, 19.817], [3.887, 8.241, 19.933], [9.113, 0.762, 23.96], [9.726, 10.196, 16.229], [7.366, 5.695, 22.152], [2.111, 4.581, 22.443], [3.866, 3.171, 21.957], [7.077, 6.654, 15.651], [8.719, 2.11, 17.098], [3.307, 9.73, 13.065], [7.458, 2.259, 14.592], [8.901, 8.891, 16.469], [6.841, 3.58, 18.161], [5.649, 7.874, 15.24], [3.73, 4.679, 15.94], [4.047, 6.782, 18.577], [9.12, 0.264, 13.791], [0.476, 9.665, 18.482], [5.531, 4.271, 20.297], [1.392, 8.007, 14.359], [8.524, 7.771, 15.544], [7.323, 0.644, 18.958], [4.374, 7.886, 16.69], [7.329, 5.47, 14.306], [6.895, 2.483, 16.318], [8.407, 9.003, 17.917], [0.627, 1.724, 17.933], [6.07, 0.906, 16.663], [2.837, 6.358, 16.582], [0.188, 3.174, 16.536], [7.857, 4.865, 12.918], [8.502, 1.924, 12.892]]}, "structure_after_r2SCAN": {"cell_angstrom": [10.5, 10.5, 29.0], "elements": "O O O O O Si Si O Si Si Si Si O O O O O O Si O O O Si O Si Si O Si Si O O O O O O Si O O O O Si O O O O Si Si Si O O O Si Si Si O O O O O O O Si O O O Si O O Si Si O O Hf Hf O Hf Hf O Hf O O O O O Hf O O O O Hf O O Hf Hf Hf Hf Hf O Hf O O Hf Hf O O O O O O O O Hf O O Hf O Hf O O O O O Hf O O Hf O O O O O Hf O O O O Hf O Hf O O O Hf O Ta O O O Be O O Ta O O O O O O O Ta O Ta O O O O Ta Be Ta", "tags": "1110001010101101001111000100110001011100111010110101001111011100011100002121211222111211111221211111222121112222222222212111111221222111211212221111111111111111111111111", "positions_angstrom": [[7.264, 0.552, 9.617], [1.317, 7.864, 9.618], [1.542, 0.222, 14.518], [3.056, 2.138, 5.153], [9.836, 2.84, 7.446], [6.588, 8.017, 8.403], [10.588, 0.809, 14.893], [6.633, 6.939, 7.198], [2.819, 8.277, 9.222], [5.746, 5.693, 6.71], [3.996, 6.217, 12.679], [9.728, 3.36, 5.891], [9.356, 9.56, 10.36], [9.923, 5.053, 16.453], [7.892, 8.933, 8.248], [2.185, 0.609, 11.203], [4.562, 0.267, 6.32], [6.863, 2.815, 7.386], [6.749, 6.872, 11.367], [1.558, 3.102, 11.792], [7.058, 1.849, 11.823], [6.43, 7.288, 9.826], [1.737, 2.535, 5.987], [1.404, 1.349, 7.063], [3.181, 6.99, 6.566], [0.496, 6.469, 9.716], [0.522, 5.616, 8.395], [4.098, 9.515, 7.187], [9.324, 8.153, 11.202], [2.763, 7.241, 12.415], [2.936, 9.624, 8.339], [5.341, 8.984, 8.076], [10.031, 4.957, 6.017], [10.059, 1.549, 11.67], [1.696, 6.51, 6.165], [1.033, 1.753, 11.037], [3.559, 8.813, 10.569], [1.118, 5.541, 13.264], [3.284, 7.019, 8.201], [5.412, 4.876, 8.072], [3.527, 10.196, 11.441], [0.703, 1.852, 9.466], [4.171, 5.768, 14.258], [1.871, 3.975, 6.755], [3.43, 4.844, 12.007], [6.883, 3.196, 5.791], [1.275, 7.186, 13.082], [1.796, 4.675, 11.985], [3.531, 8.483, 6.064], [1.181, 5.471, 10.75], [0.426, 2.668, 5.031], [2.544, 9.468, 14.331], [5.512, 3.273, 8.186], [0.095, 1.511, 8.018], [9.509, 6.926, 10.141], [5.32, 6.941, 12.161], [10.549, 7.918, 12.28], [9.074, 3.892, 12.802], [6.562, 4.777, 5.662], [4.903, 0.506, 11.07], [7.852, 8.004, 11.883], [8.515, 10.155, 9.073], [9.449, 0.382, 7.921], [4.343, 6.039, 5.986], [8.344, 2.953, 5.183], [6.18, 1.367, 10.526], [5.617, 2.644, 9.681], [7.363, 5.446, 11.666], [0.892, 5.282, 6.857], [4.426, 1.811, 5.944], [4.299, 2.592, 7.367], [5.72, 2.302, 5.096], [7.777, 2.418, 23.538], [0.794, 3.435, 19.901], [2.524, 1.275, 23.958], [0.608, 8.65, 19.828], [4.277, 2.425, 23.538], [5.947, 10.01, 20.251], [9.642, 0.84, 18.294], [2.521, 6.528, 23.966], [0.774, 3.678, 21.959], [9.524, 8.968, 23.907], [9.529, 10.056, 20.324], [9.51, 4.801, 20.097], [4.242, 3.422, 19.805], [6.029, 1.274, 23.961], [4.145, 1.961, 18.255], [6.507, 7.394, 19.908], [2.472, 2.3, 20.15], [7.716, 3.032, 19.897], [9.688, 2.25, 19.905], [0.772, 6.204, 22.151], [4.272, 7.678, 23.536], [2.499, 0.829, 18.732], [9.525, 10.336, 22.429], [6.146, 5.906, 18.634], [7.814, 8.891, 19.684], [2.391, 4.099, 16.076], [9.717, 5.996, 18.412], [3.553, 9.313, 15.605], [9.522, 6.526, 23.969], [0.774, 2.421, 23.539], [6.026, 10.339, 22.433], [4.216, 4.77, 18.193], [6.024, 6.53, 23.965], [2.686, 10.145, 20.364], [7.919, 6.555, 17.57], [2.579, 4.883, 20.291], [7.777, 0.953, 22.141], [6.024, 3.717, 23.913], [9.525, 3.713, 23.921], [2.524, 10.342, 22.429], [2.521, 8.97, 23.902], [0.773, 8.93, 21.949], [7.775, 7.675, 23.538], [0.773, 0.956, 22.143], [9.524, 5.085, 22.446], [7.784, 3.676, 21.96], [6.02, 8.971, 23.908], [3.902, 9.867, 18.192], [4.275, 8.93, 21.95], [0.79, 7.236, 18.249], [2.565, 6.222, 18.635], [2.47, 7.643, 20.067], [6.139, 9.154, 17.753], [5.761, 0.707, 18.451], [5.587, 3.895, 15.95], [7.779, 8.925, 21.951], [4.273, 6.203, 22.153], [5.854, 2.198, 20.051], [4.278, 0.956, 22.145], [6.024, 5.091, 22.443], [2.526, 3.716, 23.913], [5.658, 6.38, 16.603], [0.982, 4.702, 18.322], [10.891, 2.418, 15.056], [0.772, 7.677, 23.535], [9.364, 7.52, 19.819], [4.277, 8.742, 19.919], [9.523, 1.27, 23.959], [10.072, 10.634, 16.278], [7.776, 6.202, 22.152], [2.521, 5.089, 22.442], [4.276, 3.678, 21.956], [7.458, 7.045, 15.634], [9.135, 2.582, 17.072], [3.455, 9.785, 13.024], [7.736, 2.629, 14.58], [9.234, 9.337, 16.495], [7.251, 4.032, 18.17], [6.027, 8.282, 15.233], [4.059, 5.051, 15.992], [4.44, 7.258, 18.582], [9.354, 0.649, 13.892], [0.876, 10.135, 18.515], [5.948, 4.739, 20.3], [1.561, 8.151, 14.36], [8.866, 8.212, 15.559], [7.716, 1.142, 18.951], [4.756, 8.297, 16.682], [7.737, 5.8, 14.336], [7.265, 2.932, 16.31], [8.78, 9.447, 17.951], [1.004, 2.18, 17.967], [6.454, 1.352, 16.668], [3.197, 6.726, 16.626], [0.524, 3.576, 16.539], [8.071, 5.07, 12.938], [8.64, 2.13, 12.815]]}, "run_times": ["melt and quench of 2 cells with the learned potential PET-MAD, 64 runs (169 atoms): 2,091 to 5,476 s each on 4 vCPUs (AMD EPYC, Intel Xeon).", "r²SCAN relaxation, 128 runs (169 atoms): 141 to 1,250 s each on 16 vCPUs (AMD EPYC, Intel Xeon).", "HSE06 single point, 4 runs (169 atoms): 439 to 1,078 s each on 16 vCPUs (AMD EPYC, Intel Xeon)."]}